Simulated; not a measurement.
{"material": "amorphous Sc₀.₇Si₀.₃O₁.₆₅ on GaN", "family": "amorphous insulators on GaN and silicon carbide", "design": {"channel": "GaN", "host": "Sc", "guest": "Si", "share": 0.3, "nitrogen": 0}, "what": "one periodic stack of amorphous Sc₀.₇Si₀.₃O₁.₆₅ and GaN(0001), with two interfaces", "formula": "Ga120Sc30H18N120O80Si13", "method": "Quenched from the melt with the learned potential PET-MAD, and partly relaxed in r²SCAN with the channel's inner planes held. The barriers use this stack's line-up, HSE06 edges for the channel, and dielectric-dependent PBE0 edges for the vibrating glass. The channel is two mirrored halves, whose backs are capped with hydrogen and face each other across a gap.", "check_against_measurements": {"summary": "Barriers for holes were compared with 18 photoemission values from three groups, mostly of simple oxides on GaN. A change of insulator within one group's values was 0.63 eV off, against 1.03 eV for predicting no change, but among the metal oxides alone it was hardly better than predicting no change. Barriers for electrons failed the same check (1.6 eV off, no better than no change), and oxynitrides, the interface's own dipole and the other properties are unchecked.", "properties": {"barrier for holes": {"bar": "missed, with an error in a change of 0.63 eV, where 0.5 was allowed and predicting no change gives 1.03", "least_change_taken_as_resolved": "0.65 eV"}}, "failed": {"barrier for electrons": "an error in a change of 1.63 eV, against a bar of 0.50 and 1.60 for predicting no change"}}, "known_limit": "Against 12 measured cases on GaN and SiC, ten of this method's conduction edges were within about 0.8 eV, as often high as low. MgO's was about 3 eV too low, and that of an oxide of Al and Ti 1.5 eV too high. So a change in the barrier for electrons between insulators was no better than predicting none.", "caveats": ["By our own rule, a cell is partly crystallised if its cations' strongest Bragg peak is over half a perfect crystal's. Glassy ones have 0.15 to 0.4 of it, and some lie between.", "The hybrid's gaps of these glasses can miss those of real films by about 2 eV either way. Silica's is 9.9 eV against a measured 8.9 (Afanas'ev and Stesmans, 2000), and MgO's barriers on GaN are 2.3 eV for holes and 0.1 for electrons, against a measured 1.2 and 2.8 (Supardan and colleagues, 2019)."], "quench_ps": 13.8, "partly_crystallised": false, "strongest_bragg_peak_of_the_cations": 0.317, "barriers_ev": {"electrons": 2.818, "holes": 0.866}, "r2scan_gap_at_one_k_point_ev": 2.209, "largest_force_left_ev_angstrom": 0.088, "structure_from_learned_potential": {"lattice_angstrom": [[9.567, 5.524, 0.0], [-9.567, 5.524, 0.0], [0.0, 0.0, 46.21]], "sites_fractional": [["Ga", 0.0018, 0.5017, 0.6089], ["Ga", 0.1671, 0.8347, 0.604], ["Ga", 0.0028, 0.9998, 0.6057], ["Ga", 0.169, 0.3373, 0.6069], ["Ga", 0.3334, 0.6739, 0.6073], ["Ga", 0.3329, 0.1676, 0.606], ["Ga", 0.4997, 0.5019, 0.6078], ["Ga", 0.6663, 0.8345, 0.6069], ["Ga", 0.5013, 0.0036, 0.6063], ["Ga", 0.6692, 0.3371, 0.6067], ["Ga", 0.8323, 0.6695, 0.6087], ["Ga", 0.8347, 0.1675, 0.6038], ["N", 0.1655, 0.6669, 0.593], ["N", 0.3354, 0.0034, 0.592], ["N", 0.1663, 0.1684, 0.5926], ["N", 0.3349, 0.5056, 0.594], ["N", 0.502, 0.8378, 0.5928], ["N", 0.5, 0.3349, 0.5938], ["N", 0.6655, 0.6664, 0.5932], ["N", 0.8358, 0.9984, 0.5928], ["N", 0.6674, 0.1703, 0.5925], ["N", 0.8364, 0.5045, 0.5943], ["N", 0.9977, 0.8323, 0.5928], ["N", 0.0027, 0.3373, 0.593], ["Ga", 0.1664, 0.6658, 0.5509], ["Ga", 0.3342, 0.0008, 0.5503], ["Ga", 0.1665, 0.1669, 0.5506], ["Ga", 0.3339, 0.501, 0.5514], ["Ga", 0.5003, 0.8338, 0.5509], ["Ga", 0.5001, 0.3338, 0.5511], ["Ga", 0.6666, 0.6663, 0.5513], ["Ga", 0.8334, 0.9989, 0.5506], ["Ga", 0.6662, 0.1671, 0.5505], ["Ga", 0.8345, 0.5012, 0.5517], ["Ga", 0.9987, 0.8325, 0.5506], ["Ga", 0.0011, 0.3349, 0.5509], ["N", 0.0, 0.5, 0.5371], ["N", 0.1667, 0.8333, 0.5371], ["N", 0.0, 0.0, 0.5371], ["N", 0.1667, 0.3333, 0.5371], ["N", 0.3333, 0.6667, 0.5371], ["N", 0.3333, 0.1667, 0.5371], ["N", 0.5, 0.5, 0.5371], ["N", 0.6667, 0.8333, 0.5371], ["N", 0.5, 0.0, 0.5371], ["N", 0.6667, 0.3333, 0.5371], ["N", 0.8333, 0.6667, 0.5371], ["N", 0.8333, 0.1667, 0.5371], ["Ga", 0.0, 0.5, 0.4948], ["Ga", 0.1667, 0.8333, 0.4948], ["Ga", 0.0, 0.0, 0.4948], ["Ga", 0.1667, 0.3333, 0.4948], ["Ga", 0.3333, 0.6667, 0.4948], ["Ga", 0.3333, 0.1667, 0.4948], ["Ga", 0.5, 0.5, 0.4948], ["Ga", 0.6667, 0.8333, 0.4948], ["Ga", 0.5, 0.0, 0.4948], ["Ga", 0.6667, 0.3333, 0.4948], ["Ga", 0.8333, 0.6667, 0.4948], ["Ga", 0.8333, 0.1667, 0.4948], ["N", 0.1667, 0.6667, 0.4809], ["N", 0.3333, 1.0, 0.4809], ["N", 0.1667, 0.1667, 0.4809], ["N", 0.3333, 0.5, 0.4809], ["N", 0.5, 0.8333, 0.4809], ["N", 0.5, 0.3333, 0.4809], ["N", 0.6667, 0.6667, 0.4809], ["N", 0.8333, 1.0, 0.4809], ["N", 0.6667, 0.1667, 0.4809], ["N", 0.8333, 0.5, 0.4809], ["N", 0.0, 0.8333, 0.4809], ["N", 1.0, 0.3333, 0.4809], ["Ga", 0.1667, 0.6667, 0.4386], ["Ga", 0.3333, 1.0, 0.4386], ["Ga", 0.1667, 0.1667, 0.4386], ["Ga", 0.3333, 0.5, 0.4386], ["Ga", 0.5, 0.8333, 0.4386], ["Ga", 0.5, 0.3333, 0.4386], ["Ga", 0.6667, 0.6667, 0.4386], ["Ga", 0.8333, 1.0, 0.4386], ["Ga", 0.6667, 0.1667, 0.4386], ["Ga", 0.8333, 0.5, 0.4386], ["Ga", 0.0, 0.8333, 0.4386], ["Ga", 1.0, 0.3333, 0.4386], ["N", 0.0, 0.5, 0.4247], ["N", 0.1667, 0.8333, 0.4247], ["N", 0.0, 0.0, 0.4247], ["N", 0.1667, 0.3333, 0.4247], ["N", 0.3333, 0.6667, 0.4247], ["N", 0.3333, 0.1667, 0.4247], ["N", 0.5, 0.5, 0.4247], ["N", 0.6667, 0.8333, 0.4247], ["N", 0.5, 0.0, 0.4247], ["N", 0.6667, 0.3333, 0.4247], ["N", 0.8333, 0.6667, 0.4247], ["N", 0.8333, 0.1667, 0.4247], ["Ga", 0.0, 0.5, 0.3824], ["Ga", 0.1667, 0.8333, 0.3824], ["Ga", 0.0, 0.0, 0.3824], ["Ga", 0.1667, 0.3333, 0.3824], ["Ga", 0.3333, 0.6667, 0.3824], ["Ga", 0.3333, 0.1667, 0.3824], ["Ga", 0.5, 0.5, 0.3824], ["Ga", 0.6667, 0.8333, 0.3824], ["Ga", 0.5, 0.0, 0.3824], ["Ga", 0.6667, 0.3333, 0.3824], ["Ga", 0.8333, 0.6667, 0.3824], ["Ga", 0.8333, 0.1667, 0.3824], ["N", 0.1667, 0.6667, 0.3685], ["N", 0.3333, 1.0, 0.3685], ["N", 0.1667, 0.1667, 0.3685], ["N", 0.3333, 0.5, 0.3685], ["N", 0.5, 0.8333, 0.3685], ["N", 0.5, 0.3333, 0.3685], ["N", 0.6667, 0.6667, 0.3685], ["N", 0.8333, 1.0, 0.3685], ["N", 0.6667, 0.1667, 0.3685], ["N", 0.8333, 0.5, 0.3685], ["N", 0.0, 0.8333, 0.3685], ["N", 1.0, 0.3333, 0.3685], ["H", 0.3333, 1.0, 0.3464], ["H", 0.1667, 0.1667, 0.3464], ["H", 0.3333, 0.5, 0.3464], ["H", 0.5, 0.8333, 0.3464], ["H", 0.6667, 0.6667, 0.3464], ["H", 0.6667, 0.1667, 0.3464], ["H", 0.8333, 0.5, 0.3464], ["H", 0.0, 0.8333, 0.3464], ["H", 1.0, 0.3333, 0.3464], ["Ga", 0.9997, 0.4929, 0.999], ["Ga", 0.1629, 0.8258, 0.0024], ["Ga", 0.0004, 0.9931, 0.9996], ["Ga", 0.1656, 0.3249, 0.0016], ["Ga", 0.3249, 0.6606, 0.0012], ["Ga", 0.3294, 0.1627, 0.9992], ["Ga", 0.4999, 0.4943, 0.0005], ["Ga", 0.6671, 0.8248, 0.001], ["Ga", 0.5036, 0.0005, 0.0028], ["Ga", 0.6625, 0.3245, 0.9983], ["Ga", 0.8279, 0.661, 0.9999], ["Ga", 0.8304, 0.1637, 0.9998], ["N", 0.1591, 0.6577, 0.0149], ["N", 0.3307, 0.9952, 0.0132], ["N", 0.1627, 0.1585, 0.0146], ["N", 0.3307, 0.4954, 0.0132], ["N", 0.4972, 0.8258, 0.0141], ["N", 0.4976, 0.3257, 0.0142], ["N", 0.6654, 0.6598, 0.0153], ["N", 0.8343, 0.9973, 0.0122], ["N", 0.6701, 0.1666, 0.0155], ["N", 0.833, 0.4946, 0.0113], ["N", 0.9958, 0.8276, 0.0147], ["N", 0.9994, 0.3299, 0.0139], ["Ga", 0.1654, 0.665, 0.0569], ["Ga", 0.3332, 0.0002, 0.0561], ["Ga", 0.1664, 0.1652, 0.0565], ["Ga", 0.3336, 0.4996, 0.0561], ["Ga", 0.4999, 0.8321, 0.0564], ["Ga", 0.5, 0.3321, 0.0559], ["Ga", 0.6667, 0.6656, 0.0568], ["Ga", 0.8339, 0.0001, 0.0557], ["Ga", 0.6679, 0.1678, 0.0568], ["Ga", 0.8331, 0.4989, 0.0552], ["Ga", 0.9989, 0.8327, 0.0565], ["Ga", 0.9998, 0.3332, 0.0562], ["N", 0.0, 0.5, 0.0701], ["N", 0.1667, 0.8333, 0.0701], ["N", 0.0, 0.0, 0.0701], ["N", 0.1667, 0.3333, 0.0701], ["N", 0.3333, 0.6667, 0.0701], ["N", 0.3333, 0.1667, 0.0701], ["N", 0.5, 0.5, 0.0701], ["N", 0.6667, 0.8333, 0.0701], ["N", 0.5, 0.0, 0.0701], ["N", 0.6667, 0.3333, 0.0701], ["N", 0.8333, 0.6667, 0.0701], ["N", 0.8333, 0.1667, 0.0701], ["Ga", 0.0, 0.5, 0.1124], ["Ga", 0.1667, 0.8333, 0.1124], ["Ga", 0.0, 0.0, 0.1124], ["Ga", 0.1667, 0.3333, 0.1124], ["Ga", 0.3333, 0.6667, 0.1124], ["Ga", 0.3333, 0.1667, 0.1124], ["Ga", 0.5, 0.5, 0.1124], ["Ga", 0.6667, 0.8333, 0.1124], ["Ga", 0.5, 0.0, 0.1124], ["Ga", 0.6667, 0.3333, 0.1124], ["Ga", 0.8333, 0.6667, 0.1124], ["Ga", 0.8333, 0.1667, 0.1124], ["N", 0.1667, 0.6667, 0.1263], ["N", 0.3333, 1.0, 0.1263], ["N", 0.1667, 0.1667, 0.1263], ["N", 0.3333, 0.5, 0.1263], ["N", 0.5, 0.8333, 0.1263], ["N", 0.5, 0.3333, 0.1263], ["N", 0.6667, 0.6667, 0.1263], ["N", 0.8333, 1.0, 0.1263], ["N", 0.6667, 0.1667, 0.1263], ["N", 0.8333, 0.5, 0.1263], ["N", 0.0, 0.8333, 0.1263], ["N", 1.0, 0.3333, 0.1263], ["Ga", 0.1667, 0.6667, 0.1686], ["Ga", 0.3333, 1.0, 0.1686], ["Ga", 0.1667, 0.1667, 0.1686], ["Ga", 0.3333, 0.5, 0.1686], ["Ga", 0.5, 0.8333, 0.1686], ["Ga", 0.5, 0.3333, 0.1686], ["Ga", 0.6667, 0.6667, 0.1686], ["Ga", 0.8333, 1.0, 0.1686], ["Ga", 0.6667, 0.1667, 0.1686], ["Ga", 0.8333, 0.5, 0.1686], ["Ga", 0.0, 0.8333, 0.1686], ["Ga", 1.0, 0.3333, 0.1686], ["N", 0.0, 0.5, 0.1825], ["N", 0.1667, 0.8333, 0.1825], ["N", 0.0, 0.0, 0.1825], ["N", 0.1667, 0.3333, 0.1825], ["N", 0.3333, 0.6667, 0.1825], ["N", 0.3333, 0.1667, 0.1825], ["N", 0.5, 0.5, 0.1825], ["N", 0.6667, 0.8333, 0.1825], ["N", 0.5, 0.0, 0.1825], ["N", 0.6667, 0.3333, 0.1825], ["N", 0.8333, 0.6667, 0.1825], ["N", 0.8333, 0.1667, 0.1825], ["Ga", 0.0, 0.5, 0.2248], ["Ga", 0.1667, 0.8333, 0.2248], ["Ga", 0.0, 0.0, 0.2248], ["Ga", 0.1667, 0.3333, 0.2248], ["Ga", 0.3333, 0.6667, 0.2248], ["Ga", 0.3333, 0.1667, 0.2248], ["Ga", 0.5, 0.5, 0.2248], ["Ga", 0.6667, 0.8333, 0.2248], ["Ga", 0.5, 0.0, 0.2248], ["Ga", 0.6667, 0.3333, 0.2248], ["Ga", 0.8333, 0.6667, 0.2248], ["Ga", 0.8333, 0.1667, 0.2248], ["N", 0.1667, 0.6667, 0.2387], ["N", 0.3333, 1.0, 0.2387], ["N", 0.1667, 0.1667, 0.2387], ["N", 0.3333, 0.5, 0.2387], ["N", 0.5, 0.8333, 0.2387], ["N", 0.5, 0.3333, 0.2387], ["N", 0.6667, 0.6667, 0.2387], ["N", 0.8333, 1.0, 0.2387], ["N", 0.6667, 0.1667, 0.2387], ["N", 0.8333, 0.5, 0.2387], ["N", 0.0, 0.8333, 0.2387], ["N", 1.0, 0.3333, 0.2387], ["H", 0.3333, 1.0, 0.2607], ["H", 0.1667, 0.1667, 0.2607], ["H", 0.3333, 0.5, 0.2607], ["H", 0.5, 0.8333, 0.2607], ["H", 0.6667, 0.6667, 0.2607], ["H", 0.6667, 0.1667, 0.2607], ["H", 0.8333, 0.5, 0.2607], ["H", 0.0, 0.8333, 0.2607], ["H", 1.0, 0.3333, 0.2607], ["O", 0.2345, 0.4237, 0.7985], ["Si", 0.4115, 0.1419, 0.886], ["Sc", 0.6444, 0.5267, 0.8721], ["Sc", 0.2345, 0.8169, 0.853], ["O", 0.0188, 0.7803, 0.9151], ["O", 0.8254, 0.032, 0.6965], ["O", 0.7254, 0.7161, 0.8929], ["O", 0.5406, 0.1991, 0.9087], ["Si", 0.1094, 0.7365, 0.7738], ["Sc", 0.828, 0.6488, 0.8203], ["O", 0.3564, 0.5073, 0.6986], ["O", 0.8871, 0.5256, 0.6933], ["O", 0.2293, 0.9756, 0.6901], ["O", 0.1492, 0.5689, 0.7011], ["O", 0.7471, 0.0248, 0.8164], ["Sc", 0.0783, 0.9555, 0.816], ["O", 0.9428, 0.1776, 0.8585], ["O", 0.5061, 0.3366, 0.6967], ["Si", 0.428, 0.1931, 0.8242], ["O", 0.0982, 0.8011, 0.7426], ["Sc", 0.1589, 0.6714, 0.9326], ["O", 0.6008, 0.5901, 0.8344], ["Sc", 0.6437, 0.8064, 0.8336], ["O", 0.0378, 0.2755, 0.9138], ["O", 0.6536, 0.7973, 0.9619], ["O", 0.8277, 0.1531, 0.643], ["Si", 0.0008, 0.4805, 0.682], ["O", 0.2772, 0.8238, 0.7814], ["O", 0.3016, 0.0294, 0.8223], ["O", 0.8137, 0.6747, 0.6484], ["O", 0.8394, 0.5997, 0.8602], ["O", 0.0532, 0.5724, 0.7715], ["O", 0.4789, 0.251, 0.8573], ["Sc", 0.9235, 0.6826, 0.7206], ["O", 0.6787, 0.342, 0.6472], ["Si", 0.909, 0.1466, 0.8243], ["O", 0.1437, 0.3761, 0.7386], ["Sc", 0.445, 0.79, 0.7704], ["Sc", 0.966, 0.2001, 0.7274], ["O", 0.3581, 0.9868, 0.8765], ["Sc", 0.6491, 0.1307, 0.9308], ["O", 0.7419, 0.6033, 0.7417], ["Sc", 0.6707, 0.5026, 0.6696], ["O", 0.6624, 0.8243, 0.6465], ["O", 0.1584, 0.635, 0.8323], ["O", 0.0217, 0.9639, 0.9583], ["Sc", 0.7059, 0.1526, 0.7865], ["O", 0.1811, 0.8673, 0.6432], ["Sc", 0.137, 0.0125, 0.7283], ["O", 0.3479, 0.7127, 0.6465], ["O", 0.7967, 0.1546, 0.7496], ["O", 0.5128, 0.9237, 0.913], ["Sc", 0.4392, 0.5033, 0.8046], ["O", 0.3735, 0.1261, 0.7357], ["O", 0.012, 0.7663, 0.7964], ["Sc", 0.4981, 0.8212, 0.9492], ["Sc", 0.5565, 0.6338, 0.7321], ["Sc", 0.623, 0.6408, 0.931], ["O", 0.5467, 0.0079, 0.9649], ["Sc", 0.9223, 0.8156, 0.8787], ["O", 0.8511, 0.8395, 0.8335], ["Sc", 0.4926, 0.3131, 0.939], ["O", 0.2679, 0.7186, 0.8953], ["O", 0.5155, 0.487, 0.962], ["O", 0.5929, 0.1467, 0.7045], ["O", 0.8526, 0.2003, 0.9595], ["O", 0.8368, 0.6886, 0.9596], ["Sc", 0.9955, 0.1794, 0.6668], ["Sc", 0.3197, 0.3236, 0.6749], ["Sc", 0.4911, 0.6873, 0.6691], ["O", 0.9524, 0.857, 0.7053], ["O", 0.5559, 0.4586, 0.9091], ["Sc", 0.8176, 0.8442, 0.6749], ["O", 0.1433, 0.1814, 0.6952], ["Si", 0.9904, 0.8066, 0.948], ["O", 0.5427, 0.1807, 0.8034], ["O", 0.1903, 0.0437, 0.776], ["O", 0.2979, 0.1505, 0.6463], ["Si", 0.9231, 0.1386, 0.8926], ["O", 0.3087, 0.1749, 0.9601], ["O", 0.5028, 0.7162, 0.8023], ["O", 0.3534, 0.6304, 0.7432], ["O", 0.4939, 0.4919, 0.6485], ["O", 0.9452, 0.3153, 0.6896], ["O", 0.5048, 0.0245, 0.6465], ["Si", 0.2409, 0.5166, 0.7209], ["O", 0.0414, 0.1046, 0.7492], ["Si", 0.5203, 0.2306, 0.7197], ["O", 0.6452, 0.2962, 0.9594], ["Si", 0.654, 0.4684, 0.7629], ["O", 0.4997, 0.7982, 0.8611], ["Sc", 0.0927, 0.4841, 0.8053], ["O", 0.3013, 0.6907, 0.962], ["O", 0.4868, 0.8411, 0.6949], ["Sc", 0.3719, 0.0371, 0.776], ["O", 0.6263, 0.3258, 0.7463], ["O", 0.0318, 0.4704, 0.9539], ["O", 0.0217, 0.9917, 0.649], ["O", 0.4709, 0.6811, 0.9153], ["O", 0.7277, 0.4863, 0.7933], ["Sc", 0.1513, 0.1408, 0.9306], ["Sc", 0.3547, 0.8725, 0.6712], ["O", 0.5105, 0.4822, 0.7647], ["Si", 0.4418, 0.7815, 0.8932], ["O", 0.0332, 0.1198, 0.8118], ["Sc", 0.6494, 0.9897, 0.724], ["O", 0.0261, 0.5095, 0.648], ["O", 0.0857, 0.8637, 0.8533], ["O", 0.3006, 0.1761, 0.903], ["O", 0.1276, 0.2872, 0.9621], ["O", 0.7769, 0.114, 0.9032], ["O", 0.535, 0.999, 0.7633], ["O", 0.1137, 0.783, 0.9633], ["O", 0.1716, 0.3228, 0.6466], ["O", 0.913, 0.2815, 0.8084], ["Sc", 0.684, 0.1784, 0.6646], ["O", 0.6504, 0.668, 0.6928], ["Sc", 0.1767, 0.2266, 0.78], ["Si", 0.1752, 0.9978, 0.6592], ["Si", 0.0073, 0.3121, 0.9469], ["O", 0.3729, 0.2889, 0.8088], ["O", 0.6208, 0.8208, 0.7459], ["O", 0.978, 0.0279, 0.8992]]}, "structure_after_r2scan": {"lattice_angstrom": [[9.567, 5.524, 0.0], [-9.567, 5.524, 0.0], [0.0, 0.0, 46.21]], "sites_fractional": [["Ga", 0.0015, 0.5036, 0.6088], ["Ga", 0.167, 0.8364, 0.6044], ["Ga", 0.0028, 0.0016, 0.6061], ["Ga", 0.1688, 0.339, 0.6069], ["Ga", 0.3335, 0.6762, 0.6073], ["Ga", 0.3326, 0.1691, 0.6064], ["Ga", 0.4995, 0.5037, 0.608], ["Ga", 0.6668, 0.8362, 0.607], ["Ga", 0.5016, 0.0056, 0.6065], ["Ga", 0.6691, 0.3393, 0.607], ["Ga", 0.832, 0.6711, 0.6089], ["Ga", 0.8343, 0.1693, 0.6039], ["N", 0.1655, 0.669, 0.593], ["N", 0.3355, 0.005, 0.5922], ["N", 0.1663, 0.1697, 0.5927], ["N", 0.3349, 0.5077, 0.594], ["N", 0.5025, 0.84, 0.5928], ["N", 0.4996, 0.3363, 0.594], ["N", 0.6654, 0.6679, 0.5932], ["N", 0.8364, 0.0006, 0.5929], ["N", 0.6673, 0.1723, 0.5925], ["N", 0.8362, 0.5062, 0.5942], ["N", 0.9979, 0.8343, 0.593], ["N", 0.0026, 0.3391, 0.5929], ["Ga", 0.1664, 0.6662, 0.551], ["Ga", 0.3343, 0.0011, 0.5505], ["Ga", 0.1665, 0.167, 0.5508], ["Ga", 0.334, 0.5014, 0.5515], ["Ga", 0.5004, 0.8342, 0.551], ["Ga", 0.5001, 0.3339, 0.5514], ["Ga", 0.6666, 0.6665, 0.5514], ["Ga", 0.8336, 0.9992, 0.5507], ["Ga", 0.666, 0.1674, 0.5506], ["Ga", 0.8344, 0.5014, 0.5518], ["Ga", 0.9987, 0.8327, 0.5509], ["Ga", 0.0011, 0.3351, 0.551], ["N", 0.0, 0.5, 0.5371], ["N", 0.1667, 0.8333, 0.5371], ["N", 0.0, 0.0, 0.5371], ["N", 0.1667, 0.3333, 0.5371], ["N", 0.3333, 0.6667, 0.5371], ["N", 0.3333, 0.1667, 0.5371], ["N", 0.5, 0.5, 0.5371], ["N", 0.6667, 0.8333, 0.5371], ["N", 0.5, 0.0, 0.5371], ["N", 0.6667, 0.3333, 0.5371], ["N", 0.8333, 0.6667, 0.5371], ["N", 0.8333, 0.1667, 0.5371], ["Ga", 0.0, 0.5, 0.4948], ["Ga", 0.1667, 0.8333, 0.4948], ["Ga", 0.0, 0.0, 0.4948], ["Ga", 0.1667, 0.3333, 0.4948], ["Ga", 0.3333, 0.6667, 0.4948], ["Ga", 0.3333, 0.1667, 0.4948], ["Ga", 0.5, 0.5, 0.4948], ["Ga", 0.6667, 0.8333, 0.4948], ["Ga", 0.5, 0.0, 0.4948], ["Ga", 0.6667, 0.3333, 0.4948], ["Ga", 0.8333, 0.6667, 0.4948], ["Ga", 0.8333, 0.1667, 0.4948], ["N", 0.1667, 0.6667, 0.4809], ["N", 0.3333, 1.0, 0.4809], ["N", 0.1667, 0.1667, 0.4809], ["N", 0.3333, 0.5, 0.4809], ["N", 0.5, 0.8333, 0.4809], ["N", 0.5, 0.3333, 0.4809], ["N", 0.6667, 0.6667, 0.4809], ["N", 0.8333, 1.0, 0.4809], ["N", 0.6667, 0.1667, 0.4809], ["N", 0.8333, 0.5, 0.4809], ["N", 0.0, 0.8333, 0.4809], ["N", 1.0, 0.3333, 0.4809], ["Ga", 0.1667, 0.6667, 0.4386], ["Ga", 0.3333, 1.0, 0.4386], ["Ga", 0.1667, 0.1667, 0.4386], ["Ga", 0.3333, 0.5, 0.4386], ["Ga", 0.5, 0.8333, 0.4386], ["Ga", 0.5, 0.3333, 0.4386], ["Ga", 0.6667, 0.6667, 0.4386], ["Ga", 0.8333, 1.0, 0.4386], ["Ga", 0.6667, 0.1667, 0.4386], ["Ga", 0.8333, 0.5, 0.4386], ["Ga", 0.0, 0.8333, 0.4386], ["Ga", 1.0, 0.3333, 0.4386], ["N", 0.0, 0.5, 0.4247], ["N", 0.1667, 0.8333, 0.4247], ["N", 0.0, 0.0, 0.4247], ["N", 0.1667, 0.3333, 0.4247], ["N", 0.3333, 0.6667, 0.4247], ["N", 0.3333, 0.1667, 0.4247], ["N", 0.5, 0.5, 0.4247], ["N", 0.6667, 0.8333, 0.4247], ["N", 0.5, 0.0, 0.4247], ["N", 0.6667, 0.3333, 0.4247], ["N", 0.8333, 0.6667, 0.4247], ["N", 0.8333, 0.1667, 0.4247], ["Ga", 0.0, 0.5, 0.3824], ["Ga", 0.1667, 0.8333, 0.3824], ["Ga", 0.0, 0.0, 0.3824], ["Ga", 0.1667, 0.3333, 0.3824], ["Ga", 0.3333, 0.6667, 0.3824], ["Ga", 0.3333, 0.1667, 0.3824], ["Ga", 0.5, 0.5, 0.3824], ["Ga", 0.6667, 0.8333, 0.3824], ["Ga", 0.5, 0.0, 0.3824], ["Ga", 0.6667, 0.3333, 0.3824], ["Ga", 0.8333, 0.6667, 0.3824], ["Ga", 0.8333, 0.1667, 0.3824], ["N", 0.1667, 0.6667, 0.3685], ["N", 0.3333, 1.0, 0.3685], ["N", 0.1667, 0.1667, 0.3685], ["N", 0.3333, 0.5, 0.3685], ["N", 0.5, 0.8333, 0.3685], ["N", 0.5, 0.3333, 0.3685], ["N", 0.6667, 0.6667, 0.3685], ["N", 0.8333, 1.0, 0.3685], ["N", 0.6667, 0.1667, 0.3685], ["N", 0.8333, 0.5, 0.3685], ["N", 0.0, 0.8333, 0.3685], ["N", 1.0, 0.3333, 0.3685], ["H", 0.3333, 1.0, 0.3464], ["H", 0.1667, 0.1667, 0.3464], ["H", 0.3333, 0.5, 0.3464], ["H", 0.5, 0.8333, 0.3464], ["H", 0.6667, 0.6667, 0.3464], ["H", 0.6667, 0.1667, 0.3464], ["H", 0.8333, 0.5, 0.3464], ["H", 0.0, 0.8333, 0.3464], ["H", 1.0, 0.3333, 0.3464], ["Ga", 0.0011, 0.495, 0.9987], ["Ga", 0.1643, 0.8273, 0.0027], ["Ga", 0.0018, 0.9946, 0.9996], ["Ga", 0.166, 0.3259, 0.001], ["Ga", 0.326, 0.6623, 0.001], ["Ga", 0.3319, 0.1646, 0.9996], ["Ga", 0.5013, 0.4961, 0.0002], ["Ga", 0.6688, 0.8265, 0.001], ["Ga", 0.5054, 0.0021, 0.0027], ["Ga", 0.6642, 0.3262, 0.9985], ["Ga", 0.8294, 0.6626, 0.0], ["Ga", 0.8312, 0.1656, 0.9998], ["N", 0.1607, 0.6594, 0.015], ["N", 0.3325, 0.9965, 0.0134], ["N", 0.164, 0.1604, 0.0144], ["N", 0.3312, 0.4965, 0.0129], ["N", 0.4984, 0.8269, 0.0142], ["N", 0.4994, 0.3281, 0.0144], ["N", 0.667, 0.6614, 0.0153], ["N", 0.8359, 0.9993, 0.0124], ["N", 0.6714, 0.168, 0.0157], ["N", 0.8346, 0.4966, 0.0116], ["N", 0.9973, 0.8291, 0.0148], ["N", 0.0008, 0.3315, 0.0139], ["Ga", 0.1654, 0.665, 0.0568], ["Ga", 0.3334, 0.0004, 0.0561], ["Ga", 0.1664, 0.1656, 0.0563], ["Ga", 0.3335, 0.4996, 0.0558], ["Ga", 0.4999, 0.8322, 0.0563], ["Ga", 0.5003, 0.3326, 0.0559], ["Ga", 0.6668, 0.6657, 0.0567], ["Ga", 0.8341, 0.0005, 0.0556], ["Ga", 0.6681, 0.168, 0.0568], ["Ga", 0.8334, 0.4993, 0.0551], ["Ga", 0.9988, 0.8329, 0.0566], ["Ga", 1.0, 0.3335, 0.0561], ["N", 0.0, 0.5, 0.0701], ["N", 0.1667, 0.8333, 0.0701], ["N", 0.0, 0.0, 0.0701], ["N", 0.1667, 0.3333, 0.0701], ["N", 0.3333, 0.6667, 0.0701], ["N", 0.3333, 0.1667, 0.0701], ["N", 0.5, 0.5, 0.0701], ["N", 0.6667, 0.8333, 0.0701], ["N", 0.5, 0.0, 0.0701], ["N", 0.6667, 0.3333, 0.0701], ["N", 0.8333, 0.6667, 0.0701], ["N", 0.8333, 0.1667, 0.0701], ["Ga", 0.0, 0.5, 0.1124], ["Ga", 0.1667, 0.8333, 0.1124], ["Ga", 0.0, 0.0, 0.1124], ["Ga", 0.1667, 0.3333, 0.1124], ["Ga", 0.3333, 0.6667, 0.1124], ["Ga", 0.3333, 0.1667, 0.1124], ["Ga", 0.5, 0.5, 0.1124], ["Ga", 0.6667, 0.8333, 0.1124], ["Ga", 0.5, 0.0, 0.1124], ["Ga", 0.6667, 0.3333, 0.1124], ["Ga", 0.8333, 0.6667, 0.1124], ["Ga", 0.8333, 0.1667, 0.1124], ["N", 0.1667, 0.6667, 0.1263], ["N", 0.3333, 1.0, 0.1263], ["N", 0.1667, 0.1667, 0.1263], ["N", 0.3333, 0.5, 0.1263], ["N", 0.5, 0.8333, 0.1263], ["N", 0.5, 0.3333, 0.1263], ["N", 0.6667, 0.6667, 0.1263], ["N", 0.8333, 1.0, 0.1263], ["N", 0.6667, 0.1667, 0.1263], ["N", 0.8333, 0.5, 0.1263], ["N", 0.0, 0.8333, 0.1263], ["N", 1.0, 0.3333, 0.1263], ["Ga", 0.1667, 0.6667, 0.1686], ["Ga", 0.3333, 1.0, 0.1686], ["Ga", 0.1667, 0.1667, 0.1686], ["Ga", 0.3333, 0.5, 0.1686], ["Ga", 0.5, 0.8333, 0.1686], ["Ga", 0.5, 0.3333, 0.1686], ["Ga", 0.6667, 0.6667, 0.1686], ["Ga", 0.8333, 1.0, 0.1686], ["Ga", 0.6667, 0.1667, 0.1686], ["Ga", 0.8333, 0.5, 0.1686], ["Ga", 0.0, 0.8333, 0.1686], ["Ga", 1.0, 0.3333, 0.1686], ["N", 0.0, 0.5, 0.1825], ["N", 0.1667, 0.8333, 0.1825], ["N", 0.0, 0.0, 0.1825], ["N", 0.1667, 0.3333, 0.1825], ["N", 0.3333, 0.6667, 0.1825], ["N", 0.3333, 0.1667, 0.1825], ["N", 0.5, 0.5, 0.1825], ["N", 0.6667, 0.8333, 0.1825], ["N", 0.5, 0.0, 0.1825], ["N", 0.6667, 0.3333, 0.1825], ["N", 0.8333, 0.6667, 0.1825], ["N", 0.8333, 0.1667, 0.1825], ["Ga", 0.0, 0.5, 0.2248], ["Ga", 0.1667, 0.8333, 0.2248], ["Ga", 0.0, 0.0, 0.2248], ["Ga", 0.1667, 0.3333, 0.2248], ["Ga", 0.3333, 0.6667, 0.2248], ["Ga", 0.3333, 0.1667, 0.2248], ["Ga", 0.5, 0.5, 0.2248], ["Ga", 0.6667, 0.8333, 0.2248], ["Ga", 0.5, 0.0, 0.2248], ["Ga", 0.6667, 0.3333, 0.2248], ["Ga", 0.8333, 0.6667, 0.2248], ["Ga", 0.8333, 0.1667, 0.2248], ["N", 0.1667, 0.6667, 0.2387], ["N", 0.3333, 1.0, 0.2387], ["N", 0.1667, 0.1667, 0.2387], ["N", 0.3333, 0.5, 0.2387], ["N", 0.5, 0.8333, 0.2387], ["N", 0.5, 0.3333, 0.2387], ["N", 0.6667, 0.6667, 0.2387], ["N", 0.8333, 1.0, 0.2387], ["N", 0.6667, 0.1667, 0.2387], ["N", 0.8333, 0.5, 0.2387], ["N", 0.0, 0.8333, 0.2387], ["N", 1.0, 0.3333, 0.2387], ["H", 0.3333, 1.0, 0.2607], ["H", 0.1667, 0.1667, 0.2607], ["H", 0.3333, 0.5, 0.2607], ["H", 0.5, 0.8333, 0.2607], ["H", 0.6667, 0.6667, 0.2607], ["H", 0.6667, 0.1667, 0.2607], ["H", 0.8333, 0.5, 0.2607], ["H", 0.0, 0.8333, 0.2607], ["H", 1.0, 0.3333, 0.2607], ["O", 0.2422, 0.4316, 0.7989], ["Si", 0.4224, 0.1537, 0.8865], ["Sc", 0.6512, 0.5342, 0.8722], ["Sc", 0.2459, 0.8265, 0.8532], ["O", 0.024, 0.7867, 0.9154], ["O", 0.8273, 0.0392, 0.6965], ["O", 0.7323, 0.7244, 0.893], ["O", 0.5544, 0.21, 0.9084], ["Si", 0.1139, 0.7449, 0.7745], ["Sc", 0.8308, 0.6593, 0.8201], ["O", 0.3548, 0.5159, 0.6986], ["O", 0.8851, 0.5321, 0.6932], ["O", 0.2275, 0.9817, 0.6905], ["O", 0.1483, 0.5798, 0.7006], ["O", 0.7544, 0.0318, 0.8169], ["Sc", 0.0865, 0.9638, 0.8169], ["O", 0.9459, 0.1849, 0.8593], ["O", 0.504, 0.3414, 0.6969], ["Si", 0.4386, 0.203, 0.8247], ["O", 0.1, 0.8086, 0.7433], ["Sc", 0.1627, 0.6759, 0.9327], ["O", 0.6074, 0.6018, 0.8353], ["Sc", 0.6488, 0.8152, 0.8345], ["O", 0.0302, 0.2962, 0.9128], ["O", 0.6583, 0.8015, 0.962], ["O", 0.8271, 0.1594, 0.6429], ["Si", 0.9991, 0.4876, 0.682], ["O", 0.2819, 0.8335, 0.7816], ["O", 0.3125, 0.0394, 0.8229], ["O", 0.812, 0.6777, 0.6484], ["O", 0.8453, 0.6094, 0.8597], ["O", 0.0561, 0.5805, 0.7723], ["O", 0.4873, 0.2624, 0.8578], ["Sc", 0.9259, 0.6881, 0.7213], ["O", 0.6778, 0.3466, 0.6473], ["Si", 0.9157, 0.1538, 0.8251], ["O", 0.1423, 0.3894, 0.7383], ["Sc", 0.4502, 0.7987, 0.7709], ["Sc", 0.9723, 0.2089, 0.7276], ["O", 0.3626, 0.9972, 0.8775], ["Sc", 0.6534, 0.1324, 0.9309], ["O", 0.7385, 0.6071, 0.7403], ["Sc", 0.6705, 0.5084, 0.6702], ["O", 0.6638, 0.8303, 0.6463], ["O", 0.1698, 0.6462, 0.832], ["O", 0.0264, 0.9672, 0.9588], ["Sc", 0.7143, 0.1593, 0.787], ["O", 0.1821, 0.8728, 0.6435], ["Sc", 0.14, 0.0171, 0.7295], ["O", 0.3485, 0.7192, 0.6462], ["O", 0.8012, 0.1608, 0.7497], ["O", 0.5094, 0.9284, 0.9137], ["Sc", 0.4466, 0.5126, 0.8052], ["O", 0.3736, 0.1308, 0.7361], ["O", 0.0162, 0.7748, 0.797], ["Sc", 0.5022, 0.8245, 0.9492], ["Sc", 0.5534, 0.6397, 0.7316], ["Sc", 0.6305, 0.6479, 0.9309], ["O", 0.5529, 0.0106, 0.9653], ["Sc", 0.9288, 0.8208, 0.8782], ["O", 0.8586, 0.8495, 0.8347], ["Sc", 0.4999, 0.3192, 0.9391], ["O", 0.2699, 0.7232, 0.8955], ["O", 0.5182, 0.4911, 0.9618], ["O", 0.5926, 0.1533, 0.7047], ["O", 0.8553, 0.2052, 0.9597], ["O", 0.8409, 0.692, 0.9598], ["Sc", 0.9937, 0.1863, 0.6669], ["Sc", 0.3177, 0.3297, 0.6752], ["Sc", 0.4917, 0.6939, 0.6689], ["O", 0.9523, 0.8611, 0.7058], ["O", 0.5702, 0.4675, 0.9099], ["Sc", 0.818, 0.8506, 0.6756], ["O", 0.1412, 0.1904, 0.6952], ["Si", 0.9945, 0.8103, 0.9483], ["O", 0.5542, 0.1916, 0.8043], ["O", 0.1949, 0.0494, 0.7771], ["O", 0.2969, 0.155, 0.6465], ["Si", 0.9288, 0.148, 0.8935], ["O", 0.3156, 0.1777, 0.9607], ["O", 0.512, 0.725, 0.8024], ["O", 0.3532, 0.6433, 0.7428], ["O", 0.493, 0.4963, 0.6484], ["O", 0.944, 0.3226, 0.6896], ["O", 0.5066, 0.0299, 0.6465], ["Si", 0.2405, 0.5287, 0.7207], ["O", 0.0532, 0.1187, 0.7497], ["Si", 0.5196, 0.2365, 0.7199], ["O", 0.6492, 0.2989, 0.9598], ["Si", 0.651, 0.4761, 0.7623], ["O", 0.4992, 0.8088, 0.8609], ["Sc", 0.1005, 0.4929, 0.8057], ["O", 0.3048, 0.6934, 0.9618], ["O", 0.4897, 0.8484, 0.6945], ["Sc", 0.3794, 0.0471, 0.7769], ["O", 0.6241, 0.3322, 0.7466], ["O", 0.0342, 0.4763, 0.9555], ["O", 0.0212, 0.9958, 0.6491], ["O", 0.4781, 0.6894, 0.9147], ["O", 0.724, 0.4991, 0.7929], ["Sc", 0.1618, 0.145, 0.9314], ["Sc", 0.356, 0.8781, 0.6713], ["O", 0.5068, 0.4883, 0.764], ["Si", 0.4439, 0.7883, 0.8934], ["O", 0.0406, 0.1277, 0.8129], ["Sc", 0.6526, 0.9973, 0.7243], ["O", 0.0232, 0.5147, 0.6478], ["O", 0.0943, 0.8696, 0.8536], ["O", 0.3164, 0.1927, 0.9042], ["O", 0.1286, 0.29, 0.9611], ["O", 0.7761, 0.1012, 0.9043], ["O", 0.5406, 0.0077, 0.7639], ["O", 0.1173, 0.7862, 0.9636], ["O", 0.1702, 0.3267, 0.6463], ["O", 0.9209, 0.2883, 0.8087], ["Sc", 0.6847, 0.1847, 0.665], ["O", 0.6487, 0.6745, 0.6925], ["Sc", 0.1854, 0.2346, 0.7812], ["Si", 0.1744, 0.0024, 0.6595], ["Si", 0.0082, 0.3188, 0.9468], ["O", 0.3826, 0.2973, 0.809], ["O", 0.6223, 0.8273, 0.7456], ["O", 0.9958, 0.0481, 0.9008]]}, "definitions": "The barrier for holes is the channel's valence edge less the insulator's, and that for electrons is the insulator's conduction edge less the channel's. By our own rule, the glass's valence edge passes over one filled level for every 20 anions, which in oxides usually puts it 0.2 to 0.7 eV under the highest, and with nitrogen can put it further. Its conduction edge passes over up to as many empty levels that are spread over fewer than ten atoms.", "run_times": ["r²SCAN and HSE06 on the channel's crystal (4 atoms): 11 s on 16 vCPUs (Intel Xeon).", "melt, quench and vibrations of the glass with PET-MAD, 6 runs (106 atoms): 912 to 1,011 s each on 4 vCPUs (Intel Xeon).", "r²SCAN relaxation of the glass in the DFT code, 6 runs (106 atoms): 208 to 504 s each on 16 vCPUs (AMD EPYC, Intel Xeon).", "levels of the glass in the DFT code, once with HSE06 and twice with dielectric-dependent PBE0, 6 runs (106 atoms): 251 to 939 s each on 16 vCPUs (AMD EPYC, Intel Xeon).", "melt and quench of the insulator on the channel with PET-MAD, 10 runs (291 atoms): 1,056 to 1,921 s each on 16 vCPUs (AMD EPYC, Intel Xeon).", "r²SCAN relaxation of the stack in the DFT code, 10 runs (381 atoms): 415 to 1,038 s each on 16 vCPUs (AMD EPYC, Intel Xeon)."]}